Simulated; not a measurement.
{"formula": "MnFeIr4Ga2", "space_group": "P4/mmm", "property": "magnetocrystalline anisotropy and orbital moments", "method": {"name": "r²SCAN with spin–orbit coupling, in the projected form, by second variation, summed by tetrahedra", "program": "dft", "known_error": "On 20 ferromagnetic metals in our tests, given their measured structures and orders, it had the measured easy direction for 16 and the anisotropy constant within a factor of two for 10, but another order can reverse its sign. r²SCAN has no unique form for spins that can tilt. On 60 random magnets with small cells, in the DFT code but with smearing, older PAW data and coarser k-meshes, the spin–orbit part in its multicollinear form, which we trust less, differed from the projected form's by a median of 21%, and had the other sign for 6. In the projected form, second variation came within 10% of self-consistent runs for 56 of the 58 of those that had both."}, "notes": ["The anisotropy field is 2K/M, the magnetic hardness is √(K/μ₀M²), and the bound on the energy product is for a coercivity as large as that field.", "With so heavy an element, second variation can be a third off a self-consistent result.", "The anisotropy is for 0 K, and includes the dipolar energy. We haven't tested the orbital moments against measurements.", "An element's sites are numbered as they come in the structure.", "The remaining notes are on the crystal's structure and ground state.", "r²SCAN can give a metal moments that are too large, or that the real one lacks, and can choose the wrong order."], "structure": {"cell": {"a": 4.271, "c": 6.044}, "sites": [["Mn", "1a", 0, 0, 0], ["Fe", "1d", 0.5, 0.5, 0.5], ["Ir", "4i", 0, 0.5, 0.254], ["Ga", "1b", 0, 0, 0.5], ["Ga", "1c", 0.5, 0.5, 0]], "relaxed_in": "r²SCAN", "starting_structure": "a calculated one from the Open Quantum Materials Database"}, "values": {"anisotropy_constant_MJ_per_m3": 0.45, "anisotropy_energy_meV_per_magnetic_atom": 0.15, "easy_axis": "c", "direction_is_clear_of_the_k_point_error": true, "anisotropy_field_T": 1.2, "magnetic_hardness_parameter": 0.79, "bound_on_the_energy_product_kJ_per_m3": 182, "spin_magnetisation_T": 0.96, "orbital_moments_μB": {"spins along c": {"Mn": 0.057, "Fe": 0.093, "Ir": 0.032, "Ga2": 0.002}, "spins along a": {"Mn": 0.059, "Fe": 0.099, "Ir": 0.031, "Ga2": -0.003}}}, "ground_state": {"method": "r²SCAN", "program": "dft", "energy_above_hull_meV_per_atom": 0, "magnetic_order": "ferromagnetic"}, "notes_on_the_results": {"notes": ["Spin–orbit coupling is added to the collinear state by second variation. In r²SCAN the spin moments within atomic spheres are Mn 3.81, Fe 3.42, Ir 0.46 μB. The magnetic atoms are taken to be those of Mn and Fe.", "The easy axis is c. Spins at right angles to it, along a, cost 0.155 meV per magnetic atom more, so K = 0.45 MJ/m³, to within about 0.07 from the k-points and how they are summed.", "In meV per magnetic atom, the energy along a less that along c is made of +0.123 from spin–orbit coupling in second variation with smearing, +0.032 from removing the smearing and +0.000 from the dipolar fields between the atoms (without a sample's shape). Half the change in each element's spin–orbit energy is Mn +0.017, Fe −0.033, Ir +0.253, Ga −0.011. That splits what two elements cause together equally between them, and would add up to the first part if second order were exact. Here the shares add up to +0.227, which is far from it, so they are at best a rough guide to which element causes the anisotropy.", "Orbital moments are means over a site's atoms, projected on orthogonalised (Löwdin) atomic orbitals, in second variation, and positive where parallel to the atom's spin.", "The dipolar part is summed over the spin density of the run without spin–orbit coupling. It leaves out each atom's field on itself, taking an atom to be all the points that lie nearest to it.", "In its projected form, r²SCAN sees the spin density only along the direction that is being tested, so a tilt of the spins away from that direction has no exchange field.", "By the DFT code's own check, second variation's spin–orbit part may be off even in sign, through terms of higher order in the coupling or too coarse a k-mesh.", "The finest k-mesh has 11,664 points. The directions' energies are summed on it by tetrahedra, which have no smearing but converge more slowly with the k-mesh. The density, the spin and orbital moments and the elements' shares have a Gaussian smearing of 0.1 eV. The PAW data and the cutoff, of 627 eV, are the defaults of the DFT code."]}, "run_times": {"this_property": ["r²SCAN single point (8 atoms, 432 k-points, spin-polarised): 53 s on 4 vCPUs (Intel Xeon).", "NumPy and SciPy, dipolar sum over the spin density: 24 s on 4 vCPUs (Intel Xeon).", "r²SCAN single point with force-theorem magnetic anisotropy, continued from the converged state, 2 runs (8 atoms, 432 k-points, spin-polarised): 5.4 min (3,456-point k-mesh for the non-self-consistent bands) and 11 min (11,664-point k-mesh for the non-self-consistent bands) on 4 vCPUs (Intel Xeon).", "Together these used 71 vCPU-minutes."]}}